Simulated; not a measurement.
{"formula": "Ca6Ge2NS", "space_group": "P2_1/c", "property": "magnetic ground state among collinear orders", "method": {"name": "r²SCAN+rVV10", "program": "dft", "known_error": "On metals with no moment on V to Ni or in an f shell in our tests, it told rightly whether a magnet has a net moment or is an antiferromagnet in 4 of 7, gave moments to 7 of 18 that have no magnetic order, and made weak magnets' moments several times too large. Its competing phases and elements may have used any of our builds. Put on one zero, their energies agreed within 0.13 meV per atom in nine of ten, but about one magnetic run in fifty ended in another state."}, "notes": ["The moments are spins alone, and a site's is that within a sphere whose radius is about 0.4 of its atom's shortest bond."], "caution": "Some of these results are doubtful; see the notes after them.", "values": {"magnetic_order": "ferromagnetic", "kind_of_order_is_decided_in_this_method": false, "net_moment_μB_per_formula_unit": 0.83, "magnetisation_T": 0.039, "site_moments_μB": {"Ge": 0.18}, "spin_polarisation_at_fermi_level_percent": -53, "list_of_orders": [{"order": "parallel spins", "energy_meV_per_magnetic_atom": 0}, {"order": "spins opposed in all of the Ge–Ge pairs at 5.04 Å", "energy_meV_per_magnetic_atom": 0.0}, {"order": "no moments", "energy_meV_per_magnetic_atom": 6.6}]}, "structure": {"cell": {"a": 6.916, "b": 7.136, "c": 12.158, "beta": 124.66}, "sites": [["Ca", "4e", 0.1408, 0.2161, 0.4598], ["Ca", "4e", 0.2449, 0.6838, 0.4596], ["Ca", "4e", 0.3113, 0.0226, 0.2335], ["Ge", "4e", 0.2364, 0.0518, 0.7493], ["N", "2a", 0, 0, 0], ["S", "2d", 0.5, 0, 0.5]], "relaxed_in": "r²SCAN+rVV10", "starting_structure": "a calculated one from the Alexandria database"}, "ground_state": {"method": "r²SCAN+rVV10", "program": "dft", "energy_above_hull_meV_per_atom": 55}, "notes_on_the_results": {"notes": ["By their coarse meshes of k-points, the list's energies can be several meV off.", "The polarisation is averaged over about 0.1 eV, and is negative since it favours the minority spin.", "The magnetic order is undecided, since the lowest states are too close to rank with confidence. One of them has opposed spins and no net moment, and the values are for another. DFT often gives a metal weak moments that the real one lacks, so this one's may not be real.", "No state is clearly lower than this one, of those found from 15 collinear starts. The list's distances and energies, per Ge, are from rougher runs with fewer k-points, on the structure relaxed from parallel spins. With the full k-points, and relaxed only where that promised a gain, the best other state lies 0.8 meV per Ge higher. One rougher run, whose opposed spins are slight within the atomic spheres, ended 2.1 meV per Ge above parallel spins, and isn't counted among the other states.", "It isn't a half-metal: the majority spin has a gap of 1.30 eV, but the Fermi level lies 0.18 eV below it."]}}